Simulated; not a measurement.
{"formula": "YPd6Ge", "space_group": "P4/mmm", "property": "optical response and colour of a metal", "method": {"name": "r²SCAN", "program": "dft", "known_error": "In our tests on 21 metals, its reflectance near 633 nm missed the measured one by 4 percentage points in the median, but by 19 to 28 in copper, TiN and AuAl₂, and in an earlier test by 38 in VN."}, "notes": ["The spectrum is that of independent particles, without local fields or spin–orbit coupling. The free electrons' damping isn't calculated, but taken as 0.1 eV. The transitions between bands are smeared by 0.1 eV, and their lifetimes, which would smooth peaks and dips, are left out.", "A reflectance is a flat surface's at normal incidence, and the colour is that of its mirror reflection in daylight. They and ε are means over polarisations. The film is free-standing and has that mean ε, and the sunlight is AM1.5G. The sphere is far smaller than the wavelength, and a value for a range is a mean over photon energy. The dip is the lowest clear local minimum from 390 to 750 nm, and its place is only rough.", "The lowest plasmon is taken as the first energy at which ε₁ rises through zero with an ε₂ under 2, or under 5 if that zero is sharp. The strongest peak of energy loss can lie far higher. Over 8 eV ε₁ often grazes zero, so the plasmon can be many eV wide, and another zero could have counted. Its energy hasn't been tested against measurement."], "values": {"unscreened_plasma_energy_of_free_electrons_eV": 3.76, "least_unscreened_plasma_energy_over_polarisations_eV": 3.54, "polarisation_of_plasmon_and_onset": "along c", "lowest_plasmon_eV": 9.72, "interband_onset_eV": null, "reflectance_percent": {"450 nm": 56, "550 nm": 57, "633 nm": 57, "650 nm": 57}, "permittivity_at_633_nm": {"ε1": 4.8, "ε2": 29}, "dip_in_reflectance": {"wavelength_nm": 430, "reflectance_percent": 54}, "interband_ε2": {"0.5 eV": 24, "0.75 eV": 20, "1 eV": 23, "1.25 eV": 30, "1.5 eV": 31, "2 eV": 28, "3 eV": 18, "5 eV": 8.5}, "colour_CIELAB": {"L*": 81, "a*": -1, "b*": 1, "C*": 2}, "sunlight_absorbed_by_an_opaque_piece_percent": 43, "daylight_through_a_10_nm_film_percent": 17, "width_of_hyperbolic_range_eV": 0.0, "absorption_of_a_small_sphere_in_water_um2_per_um3": {"400 to 700 nm": 12, "700 to 1350 nm": 3.7}, "mean_interband_ε2_from_800_to_2500_nm": 26}, "structure": {"cell": {"a": 4.049, "c": 7.806}, "sites": [["Y", "1a", 0, 0, 0], ["Pd", "1c", 0.5, 0.5, 0], ["Pd", "1d", 0.5, 0.5, 0.5], ["Pd", "4i", 0, 0.5, 0.2689], ["Ge", "1b", 0, 0, 0.5]], "relaxed_in": "r²SCAN", "starting_structure": "a calculated one from the Alexandria database"}, "ground_state": {"method": "r²SCAN", "program": "dft", "energy_above_hull_meV_per_atom": 60, "magnetic_order": "none"}, "notes_on_the_results": {"notes": ["The free electrons' plasma energy is 3.76 eV (3.5 across c and 4.2 along c). The plasmon is given for light polarised along c, where the crystal conducts best. That polarisation's ε₁ first rises through zero at 0.73 eV, but with an ε₂ of 29 that is too damped to count as a plasmon. The lowest zero that is sharp, or has little loss, is the plasmon at 9.72 eV.", "Up to 8 eV, the mean ε₂ of the transitions between bands has a local peak of 31 at 1.4 eV. For light polarised along c, the ε₂ of the transitions between bands is already over 1 at 0.3 eV, the lowest energy that is looked at, so no onset is given. A clear window, in which it stays under 1 just above the plasmon, is looked for only where the plasmon lies under 5 eV.", "At 633 nm, by axis, ε is 8.0 + 32i across c and −1.4 + 21i along c.", "The absorption of a small sphere of it in water has no strong, clear peak between 0.5 and 5 eV, but rises to 57 μm² per μm³ by 5 eV. The sphere's plasmon needs ε₁ near −3.5 and a small ε₂.", "From 1.59 eV to 2.16 eV, ε₁ is negative for one polarisation and positive for another, and that is the widest of several such stretches. But to count as hyperbolic it has to be larger in size than ε₂ in both, and no such range is 0.05 eV wide. Within that stretch it comes nearest at 2.08 eV, where ε is 4.3 + 34i across c and −1.6 + 18i along c."]}, "run_times": {"this_property": ["r²SCAN single point with independent-particle optics (8 atoms, 486 k-points, 142 bands, k·p interpolation between the k-points): 1.7 min on 4 vCPUs (AMD EPYC)."]}}